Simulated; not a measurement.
{"formula": "C12H10CdN2O4", "space_group": "I4_122", "property": "large polarons", "method": {"name": "r²SCAN+rVV10, by Fröhlich's model and Feynman's solution of it, from the band masses, the Born charges and the vibrations at Γ, with the response to a field in r²SCAN", "program": "dft", "known_error": "In our tests on six simple semiconductors and halides, the electrons' coupling lay within 20% of the value that follows from measurements in five (listed by Devreese, arXiv:cond-mat/0004497) and was half of it in CuCl (whose measured phonon we took from memory), and holes, edges of d or f bands and compounds of Pb, Bi or Po weren't tested."}, "notes": ["Masses are in electron masses, at the polar phonons' energy from each band edge, and α is the Fröhlich coupling. The model leaves out short-range forces, which can trap a carrier whatever its α.", "Here k is in the reciprocal vectors of the cell that is given.", "The remaining notes are on the crystal's structure and ground state.", "The gap in r²SCAN+rVV10 is typically 20 to 30% too narrow, by our tests."], "caution": "Some of these results are doubtful; see the notes after them.", "values": {"electron_frohlich_coupling": null, "electron_polaron_binding_meV": null, "electron_polaron_mass_m_e": null, "hole_frohlich_coupling": null, "hole_polaron_binding_meV": null, "hole_polaron_mass_m_e": null, "mean_longitudinal_polar_phonon_meV": null}, "structure": {"cell": {"a": 8.242, "c": 17.449}, "sites": [["N", "8d", 0.199, 0.199, 0], ["H", "8f", 0.0429, 0.25, 0.125], ["H", "16g", 0.0438, 0.133, 0.2964], ["H", "16g", 0.0927, 0.7521, 0.7049], ["Cd", "4a", 0, 0, 0], ["C", "8d", 0.437, 0.437, 0], ["C", "8f", 0.9086, 0.25, 0.125], ["C", "16g", 0.0277, 0.2203, 0.5246], ["C", "16g", 0.1511, 0.166, 0.725], ["O", "16g", 0.1415, 0.6612, 0.3367]], "relaxed_in": "r²SCAN+rVV10", "starting_structure": "a measured one from the Crystallography Open Database"}, "ground_state": {"method": "r²SCAN+rVV10", "program": "dft", "energy_above_hull_meV_per_atom": 193, "magnetic_order": "none"}, "notes_on_the_results": {"notes": ["A polar vibration is so soft that the coupling depends on small errors in the forces. The lowest polar one lies at 36 cm⁻¹, and its kinetic energy is 63% C and 16% H. Adding (2.5 meV)² to the square of each vibration's energy changes the coupling by more than our limit of 8%.", "ε∞ is 2.86 and ε₀ is too large to be sure of, and 1/ε∞ − 1/ε₀, as a mean over directions, is 0.165. The longitudinal polar modes that screen most lie between 5 and 97 meV. One mean stands for them only roughly. Of all this, only ε∞ counts as a value.", "Electrons, at Γ: the conductivity mass is 1.9, and α uses ⟨√m⟩² = 2.0. Summed over the polar modes, α is 6.79, and with a mean phonon of 22 meV the length √(ħ/2mω) is 9.3 Å. The polaron is bound by 169 meV, and its mass is 31. The polaron's binding and mass are unsure, since so strongly coupled a carrier may well trap itself and hop, which a large polaron's model doesn't describe. None of these numbers for the electrons counts as a value, since they rest on that soft vibration.", "Holes, at the zone-boundary point k = (0, 0, 1): the conductivity mass is 4.0, and α uses ⟨√m⟩² = 4.6. Summed over the polar modes, α is 9.94, and with a mean phonon of 21 meV the length √(ħ/2mω) is 6.3 Å. The polaron is bound by 280 meV, and its mass is 1400. With the band's anisotropy, the coupling is taken to add to the polaron's mass as α = 12.50 would in a round band. By direction and band, the masses run from about 1.8 to 8.3 or more, so one mass stands for them only roughly. The polaron's binding and mass are unsure, since so strongly coupled a carrier may well trap itself and hop, which a large polaron's model doesn't describe. None of these numbers for the holes counts as a value, since they rest on that soft vibration.", "The lowest vibration at Γ, at 36 cm⁻¹, is too near zero to tell whether the crystal would distort.", "The stiffness against its softest strain is too small, or too uncertain, to tell whether the structure is mechanically stable."]}, "run_times": {"this_property": ["r²SCAN+rVV10 finite-difference Γ-point phonons with their ground state (58 atoms, 32 k-points): 16 min on 16 vCPUs (Intel Xeon).", "r²SCAN DFPT permittivity and Born charges with their ground state (58 atoms, 32 k-points, further k-points of its own for the field's response): 36 s on 16 vCPUs (Intel Xeon).", "r²SCAN+rVV10 single point with band energies, 2 runs (58 atoms, 16 k-points, bands at 49 k-points): 30 to 34 s each on 16 vCPUs (Intel Xeon).", "Together these used 4.6 vCPU-hours."]}}